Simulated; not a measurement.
{"material": "amorphous SiO₂/largely crystalline HfO₂ with an oxide layer of Al, at 10.9×10¹⁴ cations/cm²", "family": "thinner and thicker dipole layers between amorphous silica and largely crystalline hafnia", "design": {"dopant": "Al", "codopant": null, "share": 50, "cations": 12}, "added_cations_1e14_per_cm2": {"Al": 10.88}, "method": "Learned potentials made this structure. NEP89 quenched the two films, and PET-MAD relaxed them, and then, with every mass set to 25 u, melted the middle of the stack at 5000 K, held it at 3200 K for 4.5 ps, cooled it to 1400 K in 9 ps and then to 100 K, and relaxed it. r²SCAN at 500 eV (PAW, Γ point, dipole correction) then relaxed it for up to 12 steps, towards 0.12 eV/Å. Atoms tagged 0 stayed where the potentials put them, and those tagged 2 moved as one body. The undoped stacks' and crystalline oxides' values were calculated beforehand in the DFT code, with the same PAW files. A threshold shift is the vacuum step of a blank, which is the same stack with a layer of HfO₂, less this stack's. The blank's layer has as many cations as this one. What HSE06 adds to the blank is taken from a blank with eight. No cell was tested for whether bonds still join the silica to the hafnia.", "check_against_measurements": "At this dose the method failed its check. With La, Al and Y, mean shifts from the blank were 0.37 V off, where predicting no shift gives 0.29, though the three came out in the measured order. From the stack with no layer, which wasn't the check's zero, they were 0.20 V off. The measured values were interpolated or scaled from other doses, and the other elements and quantities are unchecked at this one. Measured with Al alone, in other stacks: +40 mV for each 10¹⁴/cm² (Suarez-Segovia et al., IEEE Electron Device Letters), and +0.12 V for 0.56 nm of its oxide (Zheng et al., IEEE Transactions on Electron Devices, 2022).", "limits": "There is no silicon channel, gate metal or fixed charge, and the layer was put at the interface by hand. The potentials have no explicit long-range electrostatics. PET-MAD's energies favour large dipoles more than r²SCAN's do, so it probably exaggerates differences between layers. The slab's free faces can set its gap. The melt's height is fixed by an assumed volume for each oxide, which the added thickness mostly repeats.", "note": "This is one small glass. Its step scatters from glass to glass by 0.6 to 1.2 V, depending on the layer, so only the mean of many is a prediction. A state's shares are as the DFT code divides it among the atoms, and another division would give other shares.", "zero_of_the_shifts": "The blank only adds HfO₂ to HfO₂, which should shift nothing, yet its vacuum step lies 0.41 ± 0.05 V from that of the stack with no layer, for an unknown cause. So the zero of these shifts is unsure by about that much, and those from the blank were mostly more negative than the measured ones.", "threshold_shift_of_all_cells_V": {"mean": 0.295, "standard_error": 0.088, "cells": 125, "mean_from_the_stack_with_no_layer": 0.718}, "r2SCAN": {"vacuum_step_hafnia_less_silica_eV": -2.13, "slab_gap_eV": 3.424, "highest_filled_state_shares": {"Si": 0.0, "O": 0.94, "Hf": 0.0, "Al": 0.05}, "lowest_empty_state_shares": {"Si": 0.0, "O": 0.39, "Hf": 0.6, "Al": 0.0}, "threshold_shift_V": 0.472, "largest_force_left_eV_per_angstrom": 0.071, "dopants": {"Al": {"effective_coordination_number": 4.15, "oxygen_bond_angstrom": 1.799, "share_of_its_oxygens_on_Si": 0.27, "share_of_its_oxygens_on_Hf": 0.67}}, "Si_O_Si_bridges": 43, "oxygens_on_one_Si": 10, "O_O_bonds": 0}, "structure_from_the_learned_potentials": {"cell_angstrom": [10.5, 10.5, 29.0], "elements": "Si O Si Si Si O O O O Si O O Si O O O O O Si O O Si O O Si Si O Si O Si O O O O Si O O Si O Si O O O Si Si O Si Si Si O Si O O O Si O O O O O O O O Si O O O O O Si O O Hf O Hf O O O O O O Hf O O O Hf Hf O Hf O O Hf Hf Hf O O Hf O Hf O O Hf Hf Hf O Hf O O O Hf O O Hf Hf Hf O O O O O O Hf O O Hf O O O O O O O O O O Hf O O Hf Hf O O O O O Al O O Al Al O O Al O O Al Al O O Al O O Al O O Al O Al Al O Al O O O", "tags": "000010011100010000011100110110011101101110000110110000111001101111001000221212122212212122222111211121122122221122122121122111222221111112111111111111111111111111111111111111", "positions_angstrom": [[8.664, 9.329, 6.093], [10.185, 8.838, 6.032], [7.684, 6.596, 5.946], [7.259, 2.282, 8.372], [7.984, 8.777, 11.519], [2.057, 10.131, 6.014], [5.978, 1.662, 7.578], [2.879, 5.494, 11.518], [4.112, 7.794, 11.835], [2.78, 2.393, 8.946], [9.453, 3.037, 5.099], [3.985, 9.291, 7.489], [4.941, 5.082, 6.119], [10.341, 10.387, 9.59], [10.035, 4.465, 7.348], [1.264, 8.725, 8.078], [8.048, 9.364, 7.613], [1.68, 3.224, 8.146], [7.469, 8.053, 8.413], [3.248, 10.296, 12.434], [3.599, 7.302, 9.414], [1.741, 10.308, 13.186], [6.226, 5.941, 5.603], [8.746, 0.332, 5.483], [5.249, 4.408, 9.088], [3.922, 6.434, 10.793], [8.416, 2.32, 7.257], [9.199, 0.788, 10.353], [4.138, 3.226, 9.241], [5.539, 1.998, 6.033], [4.389, 0.881, 5.762], [0.458, 6.174, 12.795], [0.403, 7.838, 10.523], [7.928, 1.344, 9.505], [3.386, 0.126, 6.804], [1.986, 2.205, 10.36], [0.465, 4.478, 9.851], [2.026, 5.938, 5.967], [8.543, 10.328, 11.465], [3.598, 9.319, 11.2], [6.72, 3.69, 9.0], [6.88, 1.986, 5.11], [7.811, 8.13, 5.345], [4.512, 8.522, 8.791], [0.859, 4.606, 8.262], [9.88, 2.184, 10.994], [0.742, 3.164, 10.822], [1.22, 8.806, 6.456], [3.098, 5.891, 15.777], [5.18, 5.478, 10.318], [9.922, 4.499, 5.72], [8.8, 5.603, 5.324], [1.813, 5.718, 7.568], [5.887, 7.891, 8.272], [0.192, 7.662, 12.165], [0.952, 3.653, 12.34], [6.61, 8.718, 12.298], [4.932, 5.23, 7.723], [3.539, 5.602, 5.501], [2.255, 9.526, 10.321], [0.646, 0.949, 13.004], [0.9, 5.006, 5.203], [4.74, 9.564, 10.053], [0.881, 9.104, 9.609], [7.894, 8.198, 9.964], [9.102, 7.93, 12.345], [4.967, 3.49, 5.809], [1.839, 7.519, 5.714], [1.097, 8.823, 12.893], [8.409, 1.913, 5.686], [7.998, 6.759, 7.561], [3.024, 1.074, 8.047], [6.27, 5.237, 22.375], [7.382, 3.487, 22.084], [4.734, 10.302, 19.787], [10.104, 10.484, 21.887], [3.743, 5.583, 19.274], [7.713, 1.738, 23.898], [2.246, 4.57, 16.49], [4.904, 1.734, 23.85], [10.102, 3.48, 21.883], [3.606, 10.484, 23.473], [4.949, 1.187, 15.245], [2.134, 10.483, 22.081], [7.384, 10.489, 22.085], [2.166, 8.576, 17.98], [1.019, 1.734, 22.364], [5.991, 5.155, 20.274], [1.02, 8.734, 22.366], [2.462, 8.735, 23.896], [2.461, 1.737, 23.89], [8.858, 3.484, 23.471], [1.02, 5.233, 22.365], [1.992, 5.158, 18.46], [1.048, 0.232, 18.226], [0.388, 3.592, 17.993], [6.271, 8.738, 22.373], [2.717, 3.358, 19.191], [10.019, 7.05, 19.71], [0.566, 1.825, 20.145], [4.854, 10.487, 21.89], [5.152, 6.975, 19.74], [9.884, 2.573, 13.481], [8.858, 10.486, 23.473], [7.715, 5.235, 23.901], [3.991, 3.095, 15.56], [10.156, 1.735, 23.843], [4.905, 5.236, 23.849], [2.133, 6.984, 22.083], [6.268, 1.737, 22.374], [8.825, 5.44, 19.211], [5.931, 3.436, 14.755], [3.607, 6.983, 23.475], [3.604, 3.484, 23.474], [10.202, 10.417, 19.756], [10.101, 6.983, 21.883], [4.904, 8.734, 23.846], [3.743, 8.49, 19.345], [2.461, 5.234, 23.895], [0.722, 9.001, 16.462], [2.99, 6.99, 16.954], [8.86, 6.984, 23.474], [7.714, 8.74, 23.9], [6.024, 10.37, 18.211], [4.667, 3.614, 19.727], [0.754, 5.238, 20.234], [4.853, 6.984, 21.89], [10.156, 5.232, 23.84], [4.853, 3.484, 21.891], [2.133, 3.486, 22.078], [10.156, 8.729, 23.842], [7.409, 5.165, 16.409], [0.906, 8.758, 20.111], [6.177, 8.748, 20.282], [0.169, 3.887, 14.893], [7.605, 9.022, 18.37], [8.863, 8.72, 19.933], [7.382, 6.988, 22.09], [9.855, 3.654, 19.745], [6.912, 1.778, 18.401], [6.525, 7.155, 18.278], [8.574, 0.352, 18.686], [9.656, 6.766, 15.152], [8.972, 7.474, 17.722], [3.029, 3.567, 14.024], [9.712, 8.116, 16.176], [3.235, 0.908, 19.524], [4.809, 8.849, 14.578], [6.631, 1.873, 14.952], [6.225, 5.174, 15.138], [0.936, 6.89, 18.326], [7.494, 1.648, 16.496], [4.015, 10.135, 15.314], [6.072, 6.336, 13.898], [8.524, 9.511, 16.301], [7.854, 6.021, 17.782], [5.545, 7.874, 13.389], [2.304, 0.017, 14.716], [2.577, 6.154, 14.317], [1.448, 0.252, 16.34], [10.468, 1.38, 15.894], [5.804, 1.727, 20.232], [2.155, 4.936, 13.041], [8.843, 4.213, 13.266], [5.371, 3.05, 17.97], [8.829, 0.689, 15.82], [8.249, 1.409, 14.215], [1.967, 1.781, 18.732], [9.82, 5.45, 14.069], [4.55, 5.133, 15.908], [0.856, 3.11, 16.316], [3.177, 9.912, 16.89], [2.269, 2.003, 16.751], [8.182, 2.849, 19.407]]}, "structure_after_r2SCAN": {"cell_angstrom": [10.5, 10.5, 29.0], "elements": "Si O Si Si Si O O O O Si O O Si O O O O O Si O O Si O O Si Si O Si O Si O O O O Si O O Si O Si O O O Si Si O Si Si Si O Si O O O Si O O O O O O O O Si O O O O O Si O O Hf O Hf O O O O O O Hf O O O Hf Hf O Hf O O Hf Hf Hf O O Hf O Hf O O Hf Hf Hf O Hf O O O Hf O O Hf Hf Hf O O O O O O Hf O O Hf O O O O O O O O O O Hf O O Hf Hf O O O O O Al O O Al Al O O Al O O Al Al O O Al O O Al O O Al O Al Al O Al O O O", "tags": "000010011100010000011100110110011101101110000110110000111001101111001000221212122212212122222111211121122122221122122121122111222221111112111111111111111111111111111111111111", "positions_angstrom": [[8.664, 9.329, 6.093], [10.185, 8.838, 6.032], [7.684, 6.596, 5.946], [7.259, 2.282, 8.372], [7.968, 8.804, 11.494], [2.057, 10.131, 6.014], [5.978, 1.662, 7.578], [2.828, 5.517, 11.42], [4.106, 7.805, 11.798], [2.791, 2.397, 8.936], [9.453, 3.037, 5.099], [3.985, 9.291, 7.489], [4.941, 5.082, 6.119], [10.341, 10.42, 9.533], [10.035, 4.465, 7.348], [1.264, 8.725, 8.078], [8.048, 9.364, 7.613], [1.68, 3.224, 8.146], [7.469, 8.053, 8.413], [3.243, 10.319, 12.375], [3.586, 7.313, 9.392], [1.706, 10.332, 13.062], [6.226, 5.941, 5.603], [8.746, 0.332, 5.483], [5.257, 4.409, 9.084], [3.915, 6.436, 10.753], [8.416, 2.32, 7.257], [9.193, 0.79, 10.309], [4.145, 3.226, 9.237], [5.539, 1.998, 6.033], [4.389, 0.881, 5.762], [0.426, 6.178, 12.692], [0.342, 7.865, 10.475], [7.897, 1.322, 9.497], [3.386, 0.126, 6.804], [1.989, 2.203, 10.346], [0.458, 4.495, 9.837], [2.026, 5.938, 5.967], [8.578, 10.327, 11.433], [3.583, 9.326, 11.155], [6.728, 3.692, 8.996], [6.88, 1.986, 5.11], [7.811, 8.13, 5.345], [4.512, 8.522, 8.791], [0.859, 4.606, 8.262], [9.858, 2.208, 10.912], [0.736, 3.161, 10.764], [1.22, 8.806, 6.456], [3.104, 5.956, 15.598], [5.18, 5.486, 10.309], [9.922, 4.499, 5.72], [8.8, 5.603, 5.324], [1.813, 5.718, 7.568], [5.887, 7.891, 8.272], [0.151, 7.681, 12.107], [0.917, 3.668, 12.273], [6.585, 8.81, 12.255], [4.932, 5.23, 7.723], [3.539, 5.602, 5.501], [2.227, 9.528, 10.308], [0.602, 0.952, 12.846], [0.9, 5.006, 5.203], [4.729, 9.583, 10.032], [0.857, 9.125, 9.581], [7.89, 8.197, 9.961], [9.067, 7.942, 12.334], [4.967, 3.49, 5.809], [1.839, 7.519, 5.714], [1.077, 8.828, 12.832], [8.409, 1.913, 5.686], [7.998, 6.759, 7.561], [3.024, 1.074, 8.047], [6.19, 5.349, 22.08], [7.302, 3.599, 21.79], [4.634, 10.409, 19.485], [10.023, 10.597, 21.592], [3.646, 5.676, 19.105], [7.632, 1.85, 23.604], [2.248, 4.626, 16.292], [4.823, 1.846, 23.556], [10.022, 3.592, 21.588], [3.526, 10.596, 23.179], [4.899, 1.233, 15.032], [2.054, 10.596, 21.787], [7.303, 10.601, 21.79], [2.078, 8.652, 17.778], [0.938, 1.846, 22.069], [5.931, 5.26, 19.979], [0.94, 8.846, 22.072], [2.381, 8.847, 23.601], [2.381, 1.849, 23.595], [8.778, 3.596, 23.177], [0.94, 5.345, 22.07], [1.927, 5.28, 18.218], [0.94, 0.369, 17.975], [0.332, 3.687, 17.747], [6.191, 8.85, 22.078], [2.64, 3.468, 18.943], [9.918, 7.157, 19.425], [0.486, 1.94, 19.882], [4.774, 10.599, 21.596], [5.073, 7.076, 19.448], [9.836, 2.62, 13.346], [8.777, 10.599, 23.179], [7.634, 5.347, 23.606], [3.967, 3.151, 15.401], [10.075, 1.847, 23.548], [4.824, 5.348, 23.554], [2.052, 7.096, 21.788], [6.187, 1.85, 22.079], [8.734, 5.541, 18.95], [5.872, 3.484, 14.511], [3.526, 7.095, 23.18], [3.524, 3.596, 23.179], [10.095, 10.534, 19.472], [10.021, 7.095, 21.588], [4.824, 8.846, 23.551], [3.657, 8.588, 19.133], [2.381, 5.346, 23.6], [0.65, 9.096, 16.252], [2.952, 7.014, 16.82], [8.78, 7.097, 23.18], [7.634, 8.853, 23.605], [5.93, 10.486, 17.923], [4.584, 3.717, 19.451], [0.664, 5.359, 19.961], [4.773, 7.097, 21.595], [10.076, 5.344, 23.545], [4.773, 3.597, 21.596], [2.053, 3.598, 21.783], [10.076, 8.842, 23.548], [7.386, 5.198, 16.162], [0.82, 8.87, 19.809], [6.108, 8.858, 19.981], [0.124, 4.005, 14.727], [7.501, 9.124, 18.1], [8.778, 8.835, 19.654], [7.302, 7.1, 21.795], [9.771, 3.769, 19.467], [6.829, 1.887, 18.109], [6.435, 7.244, 17.977], [8.472, 0.453, 18.399], [9.589, 6.823, 14.974], [8.875, 7.574, 17.474], [2.968, 3.634, 13.895], [9.644, 8.209, 15.942], [3.136, 1.026, 19.296], [4.77, 8.86, 14.51], [6.561, 1.918, 14.672], [6.199, 5.201, 14.897], [0.828, 6.982, 18.044], [7.434, 1.738, 16.219], [3.971, 10.188, 15.167], [6.036, 6.376, 13.685], [8.454, 9.593, 16.036], [7.774, 6.115, 17.51], [5.486, 7.924, 13.271], [2.265, 0.078, 14.582], [2.56, 6.249, 14.159], [1.369, 0.347, 16.142], [10.392, 1.488, 15.619], [5.739, 1.839, 19.942], [2.081, 4.998, 12.937], [8.766, 4.238, 13.134], [5.241, 3.123, 17.67], [8.757, 0.76, 15.552], [8.164, 1.429, 13.948], [1.875, 1.901, 18.498], [9.744, 5.478, 13.933], [4.55, 5.203, 15.718], [0.836, 3.21, 16.093], [3.131, 9.987, 16.745], [2.2, 2.074, 16.546], [8.117, 2.938, 19.115]]}, "run_times": ["melt and quench of 2 cells with the learned potential PET-MAD, 64 runs (174 atoms): 3,056 to 6,190 s each on 4 vCPUs (AMD EPYC).", "r²SCAN relaxation, 128 runs (174 atoms): 103 to 1,002 s each on 16 vCPUs (AMD EPYC, Intel Xeon).", "HSE06 single point, 4 runs (174 atoms): 357 to 930 s each on 16 vCPUs (AMD EPYC, Intel Xeon)."]}